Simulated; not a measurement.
{"formula": "NiRh3B2", "space_group": "C2/m", "property": "plasma frequency and Fermi velocity", "method": {"name": "r²SCAN", "program": "The DFT code and BoltzTraP2 26.3.1", "known_error": "In our tests on 28 metals, its plasma frequencies missed the measured ones by 13% in the median and were mostly too high, most of all in the magnets Fe and FeSn, at 1.7 and 2.6 times the measured."}, "notes": ["BoltzTraP2 interpolated the bands from 3289 irreducible k-points. The sums over the Fermi surface are at 300 K, without spin–orbit coupling. The plasma frequency is Drude's, unscreened. All electrons are taken to have one mean free path λ, which isn't calculated. Correlations that make electrons heavier are left out."], "values": {"plasma_frequency_eV": 4.43, "rms_fermi_velocity_1e5_m_per_s": 3.82, "resistivity_times_mean_free_path_1e-16_ohm_m2": 10.4, "lowest_plasma_frequency_eV": 4.0, "highest_plasma_frequency_eV": 4.9, "resistivity_times_mean_free_path_along_best_axis_1e-16_ohm_m2": 8.83, "resistivity_times_mean_free_path_along_worst_axis_1e-16_ohm_m2": 12.2}, "structure": {"cell": {"a": 11.962, "b": 3.265, "c": 7.518, "beta": 112.85}, "sites": [["Ni", "4i", 0.0606, 0, 0.1657], ["Rh", "4i", 0.1681, 0, 0.5316], ["Rh", "4i", 0.3084, 0, 0.9184], ["Rh", "4i", 0.452, 0, 0.3017], ["B", "4i", 0.1223, 0, 0.8856], ["B", "4i", 0.361, 0, 0.6633]], "relaxed_in": "r²SCAN", "starting_structure": "a calculated one from the Alexandria database"}, "ground_state": {"method": "r²SCAN", "program": "dft", "energy_above_hull_meV_per_atom": 13, "magnetic_order": "none"}, "notes_on_the_results": {"notes": ["The plasma frequency is 4.90 eV at 18° from c, 4.33 along b and 4.00 at 18° from the normal to the bc plane, with a root mean square of 4.43. On their own k-mesh, these sums have 0.58 states per eV and atom at the Fermi level.", "The resistivity times λ is 8.83 × 10⁻¹⁶ Ω m² at 15° from c, 10.8 along b and 12.2 at 15° from the normal to the bc plane, with a harmonic mean of 10.4."]}, "run_times": {"this_property": ["r²SCAN single point with band energies, 9 runs (12 atoms, 384 k-points): from 12 s (bands at 144 k-points) to 34 s (bands at 1,096 k-points) on 16 vCPUs (AMD EPYC), summing to 3.3 min.", "BoltzTraP2, band interpolation and Boltzmann transport, 3 runs (12 atoms, 6 bands): from 3 s (144 irreducible k-points) to 7 s (1,102 irreducible k-points) on 4 vCPUs (AMD EPYC), summing to 14 s.", "BoltzTraP2, band interpolation and Boltzmann transport (12 atoms, 6 bands, 3,289 irreducible k-points): 33 s on 32 vCPUs (AMD EPYC).", "Together these used 71 vCPU-minutes."]}}